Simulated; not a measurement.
{"formula": "ScPt2In", "space_group": "Fm-3m", "property": "surface energy and work function", "of": {"face": "(1 0 0)", "termination": "half a plane of Pt, with ScIn at 1.64 Å beneath it as cut"}, "method": {"name": "r²SCAN on a slab", "program": "dft", "known_error": "In our r²SCAN tests, work functions were 0.2 eV too low on average and up to 0.7 (37 faces of 16 crystals), and five elements' mean surface energies within 21% of measurement; compounds' are untested."}, "notes": ["The surface stress is rough: in our test on one face of a metal, it went from 0.8 to 1.9 N/m with the mesh and the thickness.", "The cut leaves half of one plane on each side, and a face that ends in a whole plane can have very different values.", "The cut breaks 28.0 Pt–Pt (3.27 Å), 18.7 Pt–In (2.84 Å), 18.7 Sc–Pt (2.84 Å) and 9.3 Sc–In (3.27 Å) bonds per nm², for the two new faces together.", "The slab is bare and stoichiometric. A learned potential (PET-OMat) chose its cut and starting positions, from which r²SCAN relaxed it. A reconstruction may have been missed, and no other thickness was tried.", "The values leave out spin–orbit coupling.", "The remaining notes are on the crystal's structure and ground state.", "A real form can lie above another if it is made at high pressure or temperature. DFT can also misrank two forms, as r²SCAN puts rutile above anatase, and hcp Co above bcc."], "values": {"surface_energy_J_per_m2": 1.58, "work_function_eV": 4.55, "tensile_surface_stress_averaged_over_directions_N_per_m": 1.5, "outer_atoms_move_out_from_slab_middle_A": {"Pt": -0.23}}, "structure": {"cell": {"a": 6.547}, "sites": [["Sc", "4a", 0, 0, 0], ["Pt", "8c", 0.25, 0.25, 0.25], ["In", "4b", 0.5, 0.5, 0.5]], "relaxed_in": "r²SCAN", "starting_structure": "a calculated one from the Materials Project", "slab": {"atoms": 20, "thickness_A": 16.4, "surface_cell": {"a": 4.63, "b": 4.63, "gamma": 90.0}}}, "ground_state": {"method": "r²SCAN", "program": "dft", "energy_above_hull_meV_per_atom": 12, "magnetic_order": "none"}, "notes_on_the_results": {"notes": ["Another cut of this face gives 1.69 J/m², as the mean of its two sides.", "The remaining notes are on the crystal's structure and ground state.", "The crystal lies 12 meV per atom above another structure of this formula, one from our own calculations in space group Pmma."]}, "run_times": {"this_property": ["The learned potential PET-OMat, first guess at the structure, which DFT may not use (4 atoms): 10 s on 4 vCPUs (AMD EPYC).", "The learned potential PET-OMat, screening and relaxations of candidate slabs, 3 runs (at most 112 atoms): from 27 s (1 face) to 1.7 min (8 faces) on 16 vCPUs (AMD EPYC), summing to 2.8 min.", "r²SCAN relaxation in a fixed cell (28 atoms, 48 k-points, cell with vacuum, 4 steps): 2.0 min on 4 vCPUs (Intel Xeon 6975P-C).", "r²SCAN relaxation in a fixed cell, 3 runs (64 k-points, cell with vacuum): from 14 s (16 atoms, 4 steps) to 18 s (20 atoms, 5 steps) on 16 vCPUs, summing to 48 s.", "r²SCAN relaxation in a fixed cell (32 atoms, 40 k-points, cell with vacuum, 8 steps): 5 s on one H100 GPU.", "r²SCAN single point, 7 runs: from 57 s (4 atoms, 2,592 k-points) to 4.5 min (32 atoms, 84 k-points, cell with vacuum) on 4 vCPUs, summing to 14 min.", "r²SCAN single point, 2 runs (20 atoms, 144 k-points, cell with vacuum): 14 to 21 s each on 16 vCPUs (AMD EPYC).", "Together these used 2.2 vCPU-hours and 5 s of an H100.", "These runs were for 5 cuts of its faces together."]}}